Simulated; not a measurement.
{"formula": "BeGeP2", "space_group": "I-42d", "property": "self-trapping of a carrier as a small polaron", "of": {"carrier": "hole"}, "method": {"name": "r²SCAN supercell at one k-point, searched from several distortions in PBEsol, with the carrier's self-interaction avoided by taking its energy from an orbital of the distorted, neutral cell and its forces from a run with a twentieth of it", "program": "VASP 6.6.1, with our DFT code for the permittivities", "known_error": "In 34 cases in oxides and halides, of which only three were free holes, it agreed with measurement on whether a carrier traps itself."}, "notes": ["A starting distortion around a single atom was calculated for P, and for no other element.", "The remaining notes are on the crystal's structure and ground state.", "The gap in r²SCAN is typically 20 to 30% too narrow, by our tests."], "values": {"trapping_energy_eV": 0.0}, "structure": {"cell": {"a": 5.185, "c": 10.399}, "sites": [["Be", "4a", 0, 0, 0], ["Ge", "4b", 0, 0, 0.5], ["P", "8d", 0.2245, 0.25, 0.125]], "relaxed_in": "r²SCAN", "starting_structure": "a calculated one from the Materials Project"}, "ground_state": {"method": "r²SCAN", "program": "our DFT code", "energy_above_hull_meV_per_atom": 0, "magnetic_order": "none"}, "notes_on_the_results": {"notes": ["The supercell has 48 atoms, and its images lie 9.7 Å apart. In that cell, at one mean-value k-point, away from Γ, VASP relaxed one starting distortion with PBEsol, in which it never bound the hole, and then that one with r²SCAN. In r²SCAN, at that k-point, the undistorted cell's highest filled orbital is 69% on P, 17% on Be and 14% on Ge, counting only what lies within spheres about the atoms.", "No self-trapped hole was found. From the likeliest starting structure it spread too far to count as localised in both functionals, even when the forces that it exerts on the atoms were artificially increased. So the trapping energy is given as 0. A large polaron, wider than the cell, isn't ruled out."]}, "run_times": {"this_property": ["Our DFT code, r²SCAN single point (8 atoms, 75 k-points): 6 s on 4 vCPUs (AMD EPYC).", "Our DFT code, r²SCAN DFPT Γ-point phonons, permittivity and Born charges with their ground state (8 atoms, 147 k-points, further k-points of its own for the field's response): 70 s on 4 vCPUs (Intel Xeon Platinum 8488C)."]}}